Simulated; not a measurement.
{"material": "F-43m NiMnSb(111) on P6₃/mmc Ho(0001)", "family": "joints between two conductors", "design": {"substrate": "Ho", "film": "NiMnSb", "fit": 1}, "method": "One abrupt interface between two stoichiometric slabs in vacuum, at 0 K, with the film strained to the substrate. Indices are on the axes of each space group's standard setting. Each crystal was relaxed beforehand in r²SCAN+rVV10 in VASP. The learned potential PET-MAD ranked its faces and endings, and with D3 chose the arrangement, and but for magnetic metals and some other magnets set the film's thinning and inner displacements and each slab's far face, which DFT holds as they are. r²SCAN+rVV10 in our DFT code (PAW, 480 eV, dipole correction) relaxed up to 6 Å on each side of the interface, and the same atoms of each slab alone, for up to three pairs of endings. The values are those of the pair with the highest work of separation less the cost of its two cuts, which is the potential's less what the bare slabs gain in DFT.", "check_against_measurements": {"summary": "The works were compared with published values for 30 pairs. The 6 pairs of solid elements, whose values rest on estimated surface energies, were 0.27 J/m² off (root mean square), but the 24 of a metal on a carbide, nitride or boride, mostly measured as liquid drops and then raised by 28% (the median by which the solid metals' calculated surface energies exceed their liquids' measured surface tensions), were 1.3 J/m² too high on average, and their differences hardly beat predicting none (1.15 against 1.26 J/m²). The work functions of 41 faces, nearly all of elements, were 0.31 eV off, and 0.11 eV too low on average. Works between other compounds, and the distance, are unchecked. About a fifth of the library was added after this comparison: most of its magnets, ordered alloys and semimetals, every crystal of over 24 atoms, and those with Pr, Nd or a noble gas.", "properties": {"work of separation": {"bar": "missed, with an error in a change of 1.18 J/m², against a bar of 0.45 and 1.44 for predicting no change", "least_change_taken_as_resolved": "1.45 J/m²"}, "contact potential": {"bar": "missed, with an error in a change of 0.41 eV, against a bar of 0.30 and 0.82 for predicting no change", "least_change_taken_as_resolved": "0.45 eV"}}}, "known_limit": "Where our DFT code holds a lanthanide's 4f shell in the core, it uses pslibrary's PAW files with an added f projector. That projector was set by agreement with VASP, so a repeat in VASP isn't wholly independent.", "warnings": ["r²SCAN often makes a magnetic metal's moments too large, as it may NiMnSb's.", "The 4f electrons of Ho are held in the core, as for a trivalent atom, by pslibrary's PAW files with an added f projector that was set by agreement with VASP.", "Nothing tests how far the two crystals would react in time, or whether this interface could be grown. Other faces, endings or oxygen contents can give very different values."], "substrate": {"formula": "Ho", "space_group": "P6_3/mmc", "lattice_lengths_A": [3.595, 3.595, 5.544], "face": "(0001)", "cells_in_the_ending": 1, "outer_planes_before_relaxing": "Ho, Ho at 2.8 Å", "bare_work_function_eV": 3.36}, "film": {"formula": "NiMnSb", "space_group": "F-43m", "lattice_lengths_A": [5.867, 5.867, 5.867], "face": "(111)", "cells_in_the_ending": 1, "outer_planes_before_relaxing": "Mn, Ni at 0.8 Å, Sb at 1.7 Å", "on_the_relaxed_bare_face": "each element's outermost atom lies at a depth of 0.0 Å for Mn, 0.8 Å for Ni and 1.5 Å for Sb", "note": "The lattice lengths are the unstrained crystal's, and the bare levels the strained film's.", "bare_work_function_eV": 3.81}, "fit": "3 cells of NiMnSb(111) on 4 of Ho(0001), with [1-21] along [11-20], in 44.8 Å² and 56 atoms; the film is strained by +0.1% and +0.1% in the plane and −0.1% along its normal", "values": {"work_of_separation_J_per_m2": 3.06, "shortest_distance_across_A": 2.81, "contact_potential_eV": 0.45}, "standard_errors": {}, "definitions": {"work_of_separation_J_per_m2": "The energy to part the interface into two relaxed slabs, with the film still strained.", "shortest_distance_across_A": "The shortest distance between an atom of the substrate and one of the film.", "contact_potential_eV": "The film's work function less the substrate's, on the bare faces that join."}, "search": ["the learned potential PET-MAD, with D3's dispersion, relaxed 32 placings, and has a work of separation of 2.80 J/m² for this one", "Ho ends, before relaxing and in one cell of its face, in Ho, Ho at 2.8 Å", "NiMnSb ends, before relaxing and in one cell of its face, in Mn, Ni at 0.8 Å, Sb at 1.7 Å", "the potential has no spin, and was given Y in place of Ho and Ti in place of Mn", "in the search, magnetic NiMnSb kept its bulk's structure throughout"], "other_endings": [], "bonding": "shortest distance across 2.81 Å (Mn–Ho, the film's atom first); contacts within 1.17 times their covalent radii and 0.7 Å of both atoms' shortest: Mn–Ho 13.4 per nm² at 2.81–3.06 Å, Ni–Ho 13.4 per nm² at 2.93–3.44 Å, Sb–Ho 2.2 per nm² at 3.46 Å", "magnetism": ["bulk NiMnSb is ferromagnetic, with 3.9 µB on Mn and 4.0 µB for each formula unit, which came lowest from 9 collinear starts in VASP's r²SCAN before it was relaxed, by 77 meV for each magnetic atom; longer and non-collinear orders weren't tried, and the real crystal's may differ", "in our DFT code's spheres, which differ from VASP's, its magnetic atoms nearest the interface have 3.6 µB on Mn, against 4.0 µB on Mn at the bare face; inside the slab they have 3.9 µB on Mn", "with spins started as in the bulk, the joined cell has 52.1 µB, and its parts 50.0"], "moments_of_the_structures_atoms_bohr_magnetons": [0.21, 0.17, -0.23, 0.22, 0.03, 0.21, 0.18, -0.23, 0.15, 0.03, 0.21, 0.17, -0.2, 0.22, -0.05, 0.21, 0.17, -0.23, 0.22, 0.03, -0.09, 0.16, 3.82, -0.06, 0.23, 3.86, -0.05, 0.2, 3.9, -0.04, 0.43, 3.61, -0.08, 0.16, 3.82, -0.06, 0.23, 3.88, -0.05, 0.25, 3.9, -0.05, 0.43, 3.61, -0.08, 0.16, 3.82, -0.06, 0.23, 3.88, -0.05, 0.25, 3.9, -0.05, 0.43, 3.61], "structure": {"cell_A": [[7.189, 0.0, 0.0], [-3.595, 6.226, 0.0], [0.0, 0.0, 40.32]], "symbols": "Ho Ho Ho Ho Ho Ho Ho Ho Ho Ho Ho Ho Ho Ho Ho Ho Ho Ho Ho Ho Sb Ni Mn Sb Ni Mn Sb Ni Mn Sb Ni Mn Sb Ni Mn Sb Ni Mn Sb Ni Mn Sb Ni Mn Sb Ni Mn Sb Ni Mn Sb Ni Mn Sb Ni Mn", "substrate_atoms": 20, "positions_from_the_learned_potential_A": [[1.8, 1.02, 7.39], [0.0, 2.07, 10.15], [1.8, 1.04, 13.02], [-0.05, 2.16, 15.9], [1.35, 1.02, 18.78], [0.0, 4.14, 7.39], [-1.8, 5.19, 10.15], [0.0, 4.15, 13.02], [-1.79, 5.19, 15.85], [0.21, 4.58, 18.77], [5.39, 1.02, 7.39], [3.6, 2.07, 10.15], [5.39, 1.04, 13.02], [3.56, 1.99, 15.9], [5.42, 1.04, 18.92], [3.6, 4.14, 7.39], [1.8, 5.19, 10.15], [3.59, 4.15, 13.02], [1.9, 5.2, 15.9], [3.85, 3.76, 18.76], [5.45, 1.05, 32.93], [4.25, 3.12, 32.08], [3.05, 5.2, 31.24], [4.25, 3.12, 29.54], [3.05, 5.2, 28.7], [5.45, 1.05, 27.85], [-0.54, 3.12, 26.16], [5.45, 1.05, 25.31], [4.25, 3.12, 24.47], [5.45, 1.05, 22.78], [4.25, 3.12, 21.93], [-0.54, 3.12, 21.08], [1.85, 3.12, 32.93], [0.65, 5.2, 32.08], [3.05, 1.05, 31.24], [0.65, 5.2, 29.54], [3.05, 1.05, 28.7], [1.85, 3.12, 27.85], [3.05, 5.2, 26.16], [1.85, 3.12, 25.31], [0.65, 5.2, 24.47], [1.85, 3.12, 22.78], [0.65, 5.2, 21.93], [3.05, 5.2, 21.08], [-1.74, 5.2, 32.93], [0.65, 1.05, 32.08], [-0.54, 3.12, 31.24], [0.65, 1.05, 29.54], [-0.54, 3.12, 28.7], [-1.74, 5.2, 27.85], [3.05, 1.05, 26.16], [-1.74, 5.2, 25.31], [0.65, 1.05, 24.47], [-1.74, 5.2, 22.78], [0.65, 1.05, 21.93], [3.05, 1.05, 21.08]], "relaxed_positions_A": [[1.8, 1.02, 7.39], [0.0, 2.07, 10.15], [1.8, 1.04, 13.02], [-0.05, 2.14, 15.91], [1.5, 1.02, 18.73], [0.0, 4.14, 7.39], [-1.8, 5.19, 10.15], [0.0, 4.15, 13.02], [-1.79, 5.19, 15.87], [0.15, 4.45, 18.72], [5.39, 1.02, 7.39], [3.6, 2.07, 10.15], [5.39, 1.04, 13.02], [3.58, 2.0, 15.91], [5.42, 1.04, 19.09], [3.6, 4.14, 7.39], [1.8, 5.19, 10.15], [3.59, 4.15, 13.02], [1.89, 5.21, 15.9], [3.79, 3.9, 18.71], [5.44, 1.05, 32.68], [4.24, 3.12, 31.83], [3.04, 5.2, 30.98], [4.24, 3.12, 29.29], [3.04, 5.2, 28.44], [5.44, 1.05, 27.6], [-0.55, 3.12, 25.91], [5.44, 1.05, 25.07], [4.23, 3.13, 24.2], [5.44, 1.05, 22.56], [4.24, 3.13, 21.52], [-0.57, 3.07, 21.05], [1.84, 3.12, 32.68], [0.65, 5.2, 31.83], [3.04, 1.05, 30.98], [0.65, 5.2, 29.29], [3.04, 1.05, 28.44], [1.84, 3.12, 27.6], [3.04, 5.2, 25.91], [1.84, 3.12, 25.05], [0.64, 5.18, 24.2], [1.84, 3.12, 22.48], [0.64, 5.19, 21.53], [3.01, 5.24, 21.06], [-1.75, 5.2, 32.68], [0.65, 1.05, 31.83], [-0.55, 3.12, 30.98], [0.65, 1.05, 29.29], [-0.55, 3.12, 28.44], [-1.75, 5.2, 27.6], [3.04, 1.05, 25.91], [-1.75, 5.2, 25.05], [0.66, 1.04, 24.21], [-1.75, 5.2, 22.48], [0.65, 1.04, 21.54], [3.09, 1.05, 21.05]], "largest_force_eV_per_A": 0.044}, "run_times": ["structure search with the learned potential PET-MAD and D3 (56 atoms): 96 s on 16 vCPUs (AMD EPYC).", "r²SCAN+rVV10 relaxation of a slab in our DFT code, 4 runs (20 to 56 atoms): 61 to 3,983 s each on 16 vCPUs (Intel Xeon).", "r²SCAN+rVV10 single point of a slab in our DFT code, 3 runs (20 to 56 atoms): 106 to 1,257 s each on 16 vCPUs (Intel Xeon)."]}